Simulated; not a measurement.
{"formula": "Mg2FeTeO6", "space_group": "P1", "property": "magnetic ground state among collinear orders", "method": {"name": "r²SCAN+U (U = 2.5 eV on Fe)", "program": "dft", "known_error": "On oxides and halides with a U in our tests, it told rightly whether a magnet has a net moment or is an antiferromagnet in 158 of 184, missed measured ordered moments by 0.3 μB on average, and gave an order to 10 of 11 that really have none. Its competing phases and elements may have used one too. Put on one zero, their energies agreed within 0.13 meV per atom in nine of ten, but about one magnetic run in fifty ended in another state."}, "notes": ["The moments are spins alone, and a site's is that within a sphere whose radius is about 0.4 of its atom's shortest bond.", "A label such as O4 counts that element's sites, in the structure's order.", "The values with spin–orbit coupling rest on a further run, with no atom moved and the spins started along c. All the others leave it out.", "In our tests on oxides, the gap in r²SCAN with a U missed measured ones by 0.5 eV on average, and was about as often too wide as too narrow."], "caution": "Some of these results are doubtful; see the notes after them.", "structure": {"cell": {"a": 5.156, "b": 5.18, "c": 5.507, "alpha": 117.1, "beta": 91.07, "gamma": 119.43}, "sites": [["Mg", "1a", 0, 0, 0], ["Mg", "1a", 0.4911, 0.9807, 0.4755], ["Fe", "1a", 0.2818, 0.5599, 0.8455], ["Te", "1a", 0.7951, 0.5859, 0.3857], ["O", "1a", 0.0569, 0.4746, 0.1795], ["O", "1a", 0.1736, 0.0466, 0.6515], ["O", "1a", 0.4223, 0.1193, 0.1815], ["O", "1a", 0.5995, 0.7678, 0.6544], ["O", "1a", 0.6901, 0.7505, 0.1725], ["O", "1a", 0.8855, 0.472, 0.6578]], "relaxed_in": "r²SCAN+U (U = 2.5 eV on Fe)", "starting_structure": "a calculated one from the Alexandria database"}, "values": {"magnetic_order": "antiferromagnetic", "kind_of_order_is_decided_in_this_method": true, "net_moment_μB_per_formula_unit": 0.0, "site_moments_μB": {"Fe": [3.4, -3.4], "O4": [0.03, -0.03], "O6": [0.04, -0.04]}, "with_spin_orbit": {"sizes_of_spin_moments_μB": {"Fe": 3.4}}, "without_it_on_the_same_k_points": {"sizes_of_spin_moments_μB": {"Fe": 3.4}}, "list_of_orders": [{"order": "the ground state's order (spins opposed in none of the Fe–Fe pairs at 5.16 Å, all at 5.18 Å, half at 5.51 Å and all at 5.58 Å)", "energy_meV_per_magnetic_atom": -1.2}, {"order": "spins opposed in none of the Fe–Fe pairs at 5.16 Å, none at 5.18 Å, all at 5.51 Å and all at 5.58 Å", "energy_meV_per_magnetic_atom": -1.0}, {"order": "spins opposed in all of the Fe–Fe pairs at 5.16 Å, all at 5.18 Å, all at 5.51 Å and none at 5.58 Å", "energy_meV_per_magnetic_atom": -0.7}, {"order": "spins opposed in all of the Fe–Fe pairs at 5.16 Å, all at 5.18 Å, none at 5.51 Å and all at 5.58 Å", "energy_meV_per_magnetic_atom": -0.1}, {"order": "parallel spins", "energy_meV_per_magnetic_atom": 0}]}, "ground_state": {"method": "r²SCAN+U", "program": "dft", "energy_above_hull_meV_per_atom": 61}, "notes_on_the_results": {"notes": ["By their coarse meshes of k-points, the list's energies can be several meV off.", "Spins are parallel out to 5.16 Å, and opposed in all of the Fe–Fe pairs at 5.18 Å and in all at 5.21 Å. The spins form alternating (010) layers, 3.8 Å apart.", "This is the lowest state found from nine collinear starts. The list's distances and energies, per Fe, are from rougher runs with fewer k-points, on the structure relaxed from parallel spins. With the full k-points, and relaxed only where that promised a gain, this state lies 1.2 meV per Fe below parallel spins. Relaxing this order promised next to no gain, so its structure is the one to which the parallel start relaxed. The list leaves out further states, from +0.3 up.", "The electrons with a U may settle in several states, and this is the lowest that a search found in this cell."]}}